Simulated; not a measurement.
{"material": "amorphous SiO₂/largely crystalline HfO₂ with an oxide layer of 50% Pm and 50% Sm, at 10.9×10¹⁴ cations/cm²", "family": "thinner and thicker dipole layers between amorphous silica and largely crystalline hafnia", "design": {"dopant": "Pm", "codopant": "Sm", "share": 50, "cations": 12}, "added_cations_1e14_per_cm2": {"Pm": 5.44, "Sm": 5.44}, "method": "Learned potentials made this structure. NEP89 quenched the two films, and PET-MAD relaxed them, and then, with every mass set to 25 u, melted the middle of the stack at 5000 K, held it at 3200 K for 4.5 ps, cooled it to 1400 K in 9 ps and then to 100 K, and relaxed it. r²SCAN in our DFT code at 500 eV (PAW, Γ point, dipole correction) then relaxed it for up to 12 steps, towards 0.12 eV/Å. Atoms tagged 0 stayed where the potentials put them, and those tagged 2 moved as one body. The undoped stacks' and crystalline oxides' values were calculated beforehand in our DFT code, with the same PAW files. A threshold shift is the vacuum step of a blank, which is the same stack with a layer of HfO₂, less this stack's. The learned potential is poor for open 4f shells, so it melted La in place of Pm, and only the DFT relaxation tells the two apart. There Pm is trivalent, with its 4f electrons held in the core, so their levels are left out of the gap. The learned potential is poor for open 4f shells, so it melted Y in place of Sm, and only the DFT relaxation tells the two apart. There Sm is trivalent, with its 4f electrons held in the core, so their levels are left out of the gap. The blank's layer has as many cations as this one. What HSE06 adds to the blank is taken from a blank with eight. No cell was tested for whether bonds still join the silica to the hafnia.", "check_against_measurements": "At this dose the method failed its check. With La, Al and Y, mean shifts from the blank were 0.37 V off, where predicting no shift gives 0.29, though the three came out in the measured order. From the stack with no layer, which wasn't the check's zero, they were 0.20 V off. The measured values were interpolated or scaled from other doses, and the other elements and quantities are unchecked at this one. No measured shift was compared for Pm. No measured shift was compared for Sm.", "limits": "There is no silicon channel, gate metal or fixed charge, and the layer was put at the interface by hand. The potentials have no explicit long-range electrostatics. PET-MAD's energies favour large dipoles more than r²SCAN's do, so it probably exaggerates differences between layers. The slab's free faces can set its gap. The melt's height is fixed by an assumed volume for each oxide, which the added thickness mostly repeats.", "note": "This is one small glass. Its step scatters from glass to glass by 0.6 to 1.2 V, depending on the layer, so only the mean of many is a prediction. A state's shares are as our DFT code divides it among the atoms, and another division would give other shares.", "caution": "Some of these results are doubtful; see the notes after them.", "zero_of_the_shifts": "The blank only adds HfO₂ to HfO₂, which should shift nothing, yet its vacuum step lies 0.41 ± 0.05 V from that of the stack with no layer, for an unknown cause. So the zero of these shifts is unsure by about that much, and those from the blank were mostly more negative than the measured ones.", "threshold_shift_of_all_cells_V": {"mean": -0.766, "standard_error": 0.071, "cells": 128, "mean_from_the_stack_with_no_layer": -0.356}, "r2SCAN": {"vacuum_step_hafnia_less_silica_eV": -1.298, "slab_gap_eV": 4.229, "highest_filled_state_shares": {"Si": 0.0, "O": 0.95, "Hf": 0.04, "Sm": 0.0, "Pm": 0.0}, "lowest_empty_state_shares": {"Si": 0.03, "O": 0.56, "Hf": 0.14, "Sm": 0.09, "Pm": 0.18}, "threshold_shift_V": -0.929, "largest_force_left_eV_per_angstrom": 0.218, "dopants": {"Pm": {"effective_coordination_number": 5.2, "oxygen_bond_angstrom": 2.368, "share_of_its_oxygens_on_Si": 0.5, "share_of_its_oxygens_on_Hf": 0.38}, "Sm": {"effective_coordination_number": 5.54, "oxygen_bond_angstrom": 2.305, "share_of_its_oxygens_on_Si": 0.61, "share_of_its_oxygens_on_Hf": 0.29}}, "Si_O_Si_bridges": 38, "oxygens_on_one_Si": 20, "O_O_bonds": 0}, "structure_from_the_learned_potentials": {"cell_angstrom": [10.5, 10.5, 31.0], "elements": "Si O O O O O O Si O Si O O Si O Si Si O O O O O O O Si O Si Si Si O Si O O Si O Si O O O Si Si O O O O O O Si Si O O O O O O Si Si O O O O O Si Si O O O O Si O Si O Si O Hf Hf O Hf Hf Hf O O Hf Hf O O Hf Hf O Hf O O O O O O O Hf O Hf Hf O O O Hf O O O O O O Hf O O Hf O O O Hf O O O Hf O O O Hf O Hf O O O O O O O Hf Hf O Hf Hf O O O O Sm Pm O O O O O O Sm Sm O O O Pm O O O Sm Pm Pm O O Sm O O Sm O Pm Pm O", "tags": "000101010101000101100110101010011100000101101001111000110010110010111110122221212221221211212122211112212211221111111222222112211121212112212111111111111111111111111111111111", "positions_angstrom": [[4.192, 7.309, 6.503], [10.113, 2.678, 7.179], [5.676, 0.878, 5.381], [3.206, 3.886, 15.658], [7.445, 2.252, 6.886], [6.573, 8.858, 12.849], [2.158, 2.069, 6.657], [6.025, 9.691, 11.544], [2.629, 6.923, 6.275], [0.403, 0.523, 11.939], [1.363, 6.406, 8.603], [1.204, 7.777, 10.781], [7.486, 5.762, 8.837], [6.693, 7.176, 8.724], [5.198, 10.013, 6.2], [8.494, 0.267, 10.005], [8.448, 8.192, 6.636], [7.532, 5.259, 10.402], [5.268, 8.659, 15.648], [10.499, 6.681, 6.236], [5.989, 3.708, 5.513], [1.65, 3.964, 13.512], [1.387, 6.777, 13.221], [3.377, 1.341, 7.453], [1.12, 9.633, 12.647], [1.363, 6.176, 6.976], [4.142, 9.301, 16.672], [5.959, 2.256, 6.263], [4.912, 0.239, 12.168], [1.162, 3.162, 7.339], [6.44, 9.789, 7.221], [1.884, 5.281, 11.105], [2.143, 5.303, 12.702], [9.836, 0.017, 10.851], [8.837, 1.728, 7.484], [5.156, 6.067, 6.143], [8.263, 9.516, 9.039], [6.666, 4.734, 7.883], [5.213, 7.354, 9.341], [8.889, 5.177, 11.43], [4.788, 8.552, 5.597], [3.584, 3.012, 10.706], [4.782, 6.144, 10.26], [4.737, 2.256, 7.363], [6.039, 2.627, 12.391], [1.644, 3.34, 8.894], [6.424, 5.077, 6.289], [5.175, 1.491, 13.176], [6.269, 5.32, 13.477], [1.603, 1.88, 15.272], [8.974, 3.615, 11.782], [8.926, 6.031, 8.154], [8.643, 1.626, 9.091], [3.774, 10.405, 6.869], [2.571, 2.968, 14.51], [7.005, 5.014, 14.866], [4.245, 7.67, 8.1], [7.83, 5.786, 5.788], [5.456, 8.732, 10.356], [1.404, 4.589, 6.652], [3.715, 5.392, 12.943], [1.808, 8.169, 12.22], [8.938, 6.659, 6.643], [8.978, 0.225, 6.871], [10.104, 1.061, 13.262], [2.813, 1.052, 8.95], [10.014, 5.73, 10.402], [2.375, 2.268, 9.987], [1.422, 1.525, 11.161], [0.991, 6.273, 10.157], [7.259, 0.256, 11.082], [8.029, 9.513, 7.429], [2.696, 4.445, 19.906], [9.576, 1.513, 25.192], [4.328, 9.346, 24.092], [0.829, 7.907, 25.616], [6.077, 1.511, 25.193], [9.183, 0.112, 18.136], [9.576, 6.762, 25.191], [8.087, 8.896, 18.093], [2.578, 8.23, 23.799], [7.826, 9.349, 24.095], [2.577, 6.759, 25.188], [4.355, 4.374, 21.9], [0.823, 5.467, 25.558], [0.827, 4.096, 24.09], [9.553, 5.75, 21.492], [7.822, 5.469, 25.565], [2.584, 0.47, 21.474], [2.663, 1.753, 19.812], [7.828, 2.661, 25.619], [9.308, 1.703, 19.489], [6.077, 2.982, 23.803], [0.836, 9.572, 21.982], [7.828, 7.91, 25.619], [4.326, 7.908, 25.617], [7.825, 4.099, 24.093], [2.412, 7.076, 19.821], [7.824, 8.399, 20.196], [6.058, 0.525, 21.458], [7.872, 9.619, 21.897], [2.577, 2.979, 23.798], [4.325, 2.658, 25.617], [4.275, 8.404, 20.051], [7.822, 0.22, 25.567], [9.565, 0.26, 23.608], [0.411, 0.324, 17.228], [8.086, 0.916, 16.649], [0.829, 2.658, 25.616], [2.572, 0.255, 23.606], [2.587, 5.741, 21.47], [6.24, 7.087, 19.685], [9.606, 7.18, 19.921], [4.351, 3.074, 20.163], [2.499, 9.605, 19.95], [2.662, 9.394, 15.963], [1.217, 3.218, 17.898], [0.827, 9.346, 24.091], [9.575, 8.234, 23.804], [6.072, 0.259, 23.607], [0.823, 0.217, 25.56], [4.327, 4.097, 24.09], [2.573, 5.505, 23.606], [7.772, 4.352, 21.898], [7.847, 1.668, 21.624], [6.077, 6.759, 25.192], [6.071, 5.508, 23.605], [6.082, 5.773, 21.467], [6.092, 1.902, 19.773], [4.352, 6.909, 21.483], [4.327, 0.216, 25.563], [0.827, 6.891, 21.826], [6.078, 8.232, 23.804], [4.341, 1.644, 21.666], [9.564, 5.509, 23.606], [7.784, 3.146, 20.122], [9.549, 0.535, 21.534], [9.576, 2.983, 23.804], [2.577, 1.51, 25.19], [0.84, 8.274, 20.406], [4.326, 5.466, 25.562], [0.239, 5.287, 16.177], [7.802, 6.904, 21.678], [0.846, 4.42, 21.93], [5.047, 4.393, 11.448], [2.614, 4.987, 17.498], [9.685, 8.786, 15.038], [6.09, 4.481, 19.868], [6.256, 1.086, 14.378], [4.182, 8.351, 17.997], [4.135, 3.101, 18.069], [8.962, 6.067, 12.763], [9.889, 6.627, 14.606], [0.808, 3.135, 20.128], [3.353, 8.297, 12.447], [7.998, 3.681, 14.829], [9.713, 9.7, 19.982], [4.952, 7.32, 13.633], [0.765, 1.558, 21.617], [7.817, 3.625, 17.96], [5.974, 4.763, 16.145], [0.858, 10.228, 15.048], [7.425, 9.507, 15.261], [7.148, 5.872, 17.887], [3.768, 2.114, 13.748], [7.826, 6.332, 15.482], [8.12, 2.282, 13.074], [6.042, 9.595, 20.048], [4.264, 9.614, 21.888], [2.526, 1.374, 17.621], [9.462, 4.416, 19.959], [9.849, 3.286, 16.564], [6.0, 2.362, 16.809], [4.49, 0.38, 17.051]]}, "structure_after_r2SCAN": {"cell_angstrom": [10.5, 10.5, 31.0], "elements": "Si O O O O O O Si O Si O O Si O Si Si O O O O O O O Si O Si Si Si O Si O O Si O Si O O O Si Si O O O O O O Si Si O O O O O O Si Si O O O O O Si Si O O O O Si O Si O Si O Hf Hf O Hf Hf Hf O O Hf Hf O O Hf Hf O Hf O O O O O O O Hf O Hf Hf O O O Hf O O O O O O Hf O O Hf O O O Hf O O O Hf O O O Hf O Hf O O O O O O O Hf Hf O Hf Hf O O O O Sm Pm O O O O O O Sm Sm O O O Pm O O O Sm Pm Pm O O Sm O O Sm O Pm Pm O", "tags": "000101010101000101100110101010011100000101101001111000110010110010111110122221212221221211212122211112212211221111111222222112211121212112212111111111111111111111111111111111", "positions_angstrom": [[4.192, 7.309, 6.503], [10.113, 2.678, 7.179], [5.676, 0.878, 5.381], [3.056, 3.895, 15.428], [7.445, 2.252, 6.886], [6.673, 8.874, 12.728], [2.158, 2.069, 6.657], [6.053, 9.719, 11.476], [2.629, 6.923, 6.275], [0.43, 0.454, 11.814], [1.363, 6.406, 8.603], [0.854, 7.65, 10.76], [7.486, 5.762, 8.837], [6.693, 7.176, 8.724], [5.198, 10.013, 6.2], [8.493, 0.275, 9.978], [8.448, 8.192, 6.636], [7.515, 5.19, 10.354], [5.103, 8.374, 15.145], [10.499, 6.681, 6.236], [5.989, 3.708, 5.513], [1.56, 3.933, 13.286], [1.414, 6.741, 13.15], [3.377, 1.341, 7.453], [1.148, 9.567, 12.47], [1.363, 6.176, 6.976], [4.143, 9.088, 16.272], [5.959, 2.256, 6.263], [4.856, 0.147, 12.115], [1.162, 3.162, 7.339], [6.44, 9.789, 7.221], [1.99, 5.33, 11.009], [2.181, 5.289, 12.607], [9.842, -0.047, 10.762], [8.837, 1.728, 7.484], [5.156, 6.067, 6.143], [8.263, 9.516, 9.039], [6.666, 4.734, 7.883], [5.213, 7.354, 9.341], [8.89, 4.905, 11.304], [4.788, 8.552, 5.597], [3.566, 2.954, 10.692], [4.813, 6.25, 10.381], [4.737, 2.256, 7.363], [5.93, 2.503, 12.458], [1.644, 3.34, 8.894], [6.424, 5.077, 6.289], [5.026, 1.373, 13.176], [6.286, 5.281, 13.282], [1.37, 1.905, 15.053], [8.798, 3.342, 11.62], [8.926, 6.031, 8.154], [8.643, 1.626, 9.091], [3.774, 10.405, 6.869], [2.418, 2.945, 14.328], [6.976, 4.897, 14.668], [4.245, 7.67, 8.1], [7.83, 5.786, 5.788], [5.492, 8.772, 10.288], [1.404, 4.589, 6.652], [3.738, 5.31, 12.907], [1.735, 8.066, 12.049], [8.938, 6.659, 6.643], [8.978, 0.225, 6.871], [10.15, 0.966, 13.135], [2.813, 1.052, 8.95], [10.072, 5.279, 10.259], [2.354, 2.258, 9.964], [1.396, 1.511, 11.09], [0.911, 6.144, 10.108], [7.25, 0.331, 11.044], [8.029, 9.513, 7.429], [2.65, 4.194, 19.478], [9.493, 1.283, 24.716], [4.245, 9.117, 23.615], [0.746, 7.678, 25.139], [5.994, 1.282, 24.716], [9.125, -0.034, 17.739], [9.493, 6.533, 24.715], [7.92, 8.835, 17.578], [2.495, 8.0, 23.322], [7.743, 9.12, 23.618], [2.495, 6.529, 24.712], [4.29, 4.157, 21.441], [0.741, 5.237, 25.082], [0.744, 3.866, 23.613], [9.45, 5.559, 21.024], [7.739, 5.239, 25.088], [2.522, 0.197, 21.017], [2.616, 1.496, 19.414], [7.745, 2.432, 25.142], [9.24, 1.454, 19.164], [5.994, 2.752, 23.327], [0.75, 9.3, 21.488], [7.745, 7.681, 25.143], [4.244, 7.678, 25.141], [7.743, 3.869, 23.616], [2.249, 6.759, 19.248], [7.72, 8.168, 19.697], [5.978, 0.268, 20.997], [7.78, 9.37, 21.406], [2.494, 2.75, 23.321], [4.242, 2.428, 25.141], [4.2, 8.16, 19.537], [7.739, -0.01, 25.091], [9.482, 0.03, 23.131], [0.408, 0.098, 17.034], [8.25, 0.812, 16.114], [0.747, 2.428, 25.14], [2.49, 0.025, 23.13], [2.492, 5.514, 20.991], [6.215, 6.802, 19.169], [9.477, 6.939, 19.387], [4.283, 2.824, 19.713], [2.438, 9.322, 19.483], [2.657, 9.482, 15.712], [1.132, 2.988, 17.527], [0.745, 9.116, 23.614], [9.493, 8.004, 23.327], [5.989, 0.029, 23.131], [0.741, -0.013, 25.084], [4.244, 3.867, 23.614], [2.491, 5.275, 23.129], [7.679, 4.133, 21.464], [7.765, 1.418, 21.243], [5.994, 6.53, 24.715], [5.988, 5.278, 23.129], [5.994, 5.535, 20.991], [6.065, 1.626, 19.32], [4.252, 6.669, 20.937], [4.245, -0.013, 25.086], [0.729, 6.681, 21.313], [5.995, 8.003, 23.327], [4.293, 1.399, 21.225], [9.482, 5.279, 23.13], [7.71, 2.878, 19.757], [9.474, 0.263, 21.083], [9.494, 2.754, 23.327], [2.494, 1.28, 24.714], [0.741, 8.029, 19.876], [4.244, 5.236, 25.085], [0.174, 5.167, 16.121], [7.704, 6.692, 21.209], [0.756, 4.232, 21.486], [5.151, 4.282, 11.338], [2.282, 4.887, 17.224], [9.474, 8.68, 14.836], [6.045, 4.211, 19.417], [6.064, 0.942, 14.394], [4.084, 8.047, 17.521], [4.152, 2.788, 17.679], [9.011, 5.858, 12.571], [9.825, 6.492, 14.472], [0.7, 2.86, 19.722], [3.293, 8.157, 12.07], [8.126, 3.698, 14.589], [9.608, 9.433, 19.51], [5.013, 7.262, 13.105], [0.699, 1.262, 21.24], [7.859, 3.249, 17.604], [6.006, 4.426, 15.907], [0.678, 10.122, 14.805], [7.264, 9.303, 15.188], [7.233, 5.459, 17.588], [3.584, 1.956, 13.679], [7.694, 6.237, 15.364], [8.056, 1.994, 13.067], [5.931, 9.328, 19.574], [4.194, 9.368, 21.423], [2.593, 1.142, 17.164], [9.313, 4.239, 19.515], [9.848, 3.066, 16.21], [6.041, 2.11, 16.598], [4.747, 0.044, 16.746]]}, "notes_on_the_results": {"known_limit": "Where our DFT code holds a lanthanide's 4f shell in the core, it uses pslibrary's PAW files with an added f projector. That projector was set by agreement with VASP, so a repeat in VASP isn't wholly independent. "}, "run_times": ["melt and quench of 2 cells with the learned potential PET-MAD, 64 runs (174 atoms): 3,325 to 5,804 s each on 4 vCPUs (AMD EPYC, Intel Xeon).", "r²SCAN relaxation in our DFT code, 128 runs (174 atoms): 193 to 1,130 s each on 16 vCPUs (AMD EPYC, Intel Xeon).", "HSE06 single point in our DFT code, 4 runs (174 atoms): 570 to 1,102 s each on 16 vCPUs (AMD EPYC, Intel Xeon)."]}